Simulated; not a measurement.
{"material": "amorphous C₈₂Si₁₈ at 2.303 g/cm³", "nominal_atomic_percent": {"C": 82.0, "Si": 18.0}, "how_its_cells_were_made": "Learned potentials (NEPs) cooled 6 melts of about 100 atoms (starting temperature 3900 to 4500 K) at 140 to 160 K/ps, at the stated density. Of several coolings of each, the amorphous one of lowest energy was annealed by the learned potential PET-MAD. The amorphous ones were 5 from NEP89. VASP, in r²SCAN+rVV10 without spin, then relaxed each glass's atoms at 0 K. Springs hindered gas molecules from forming while it was hot. The density is an input. So fast a quench leaves far more dangling bonds than a real film has, and the composition may really crystallise or unmix.", "remarks": ["Some of these results are doubtful; see the notes after them."], "cell": "Number 5 of 5. One cell's values scatter about the glass's.", "atoms_in_the_cell": {"C": 82, "Si": 18}, "structure": {"method": "A learned potential's quench, last relaxed in r²SCAN+rVV10 by our DFT code.", "cubic_cell_side_angstrom": 10.243, "positions_angstrom": {"C": [[8.65, 6.87, 9.4], [3.37, 4.75, 7.37], [2.86, 4.25, 8.61], [8.47, 8.61, 6.44], [3.24, 6.78, 5.85], [2.26, 2.0, 7.93], [7.23, 3.47, 2.04], [5.38, 1.01, 9.34], [6.26, 6.68, 0.87], [8.89, 3.96, 0.4], [4.98, 6.57, 1.46], [6.15, 0.67, 8.27], [3.58, 2.88, 5.36], [6.75, 1.65, 7.42], [8.25, 6.31, 5.18], [0.51, 0.55, 4.3], [5.57, 2.25, 10.01], [5.2, 6.4, 2.82], [6.23, 7.03, 9.7], [8.88, 1.18, 5.94], [4.66, 10.01, 9.81], [9.09, 5.36, 4.63], [10.19, 9.8, 1.9], [4.12, 6.32, 3.68], [3.77, 3.44, 2.89], [7.96, 3.62, 7.49], [1.87, 0.91, 5.0], [8.97, 9.36, 1.27], [7.83, 3.36, 6.01], [3.73, 6.94, 9.73], [9.4, 2.71, 4.11], [7.21, 2.82, 8.32], [7.56, 3.44, 0.62], [8.43, 7.04, 6.57], [3.19, 2.31, 0.06], [2.91, 2.76, 8.88], [0.45, 6.63, 1.46], [9.07, 2.63, 5.57], [10.2, 1.74, 3.49], [5.8, 2.25, 6.35], [0.45, 5.3, 1.69], [9.56, 4.44, 1.55], [5.77, 3.24, 4.12], [4.88, 6.6, 7.69], [6.91, 6.49, 4.53], [3.54, 6.23, 7.2], [4.35, 3.27, 4.17], [6.05, 3.22, 2.67], [1.08, 6.07, 8.42], [4.55, 2.69, 0.64], [0.65, 9.61, 3.32], [0.73, 3.95, 9.63], [9.63, 3.97, 9.41], [3.91, 0.61, 6.43], [5.78, 6.58, 5.42], [0.26, 4.94, 5.16], [1.59, 4.81, 8.87], [6.5, 3.06, 5.42], [6.84, 2.9, 9.75], [7.22, 6.78, 7.43], [9.18, 4.3, 7.99], [5.99, 6.63, 6.84], [7.85, 0.75, 6.76], [7.39, 6.87, 8.85], [1.87, 2.84, 6.74], [7.62, 9.6, 7.04], [2.5, 8.89, 7.77], [3.0, 3.82, 6.41], [7.88, 9.32, 0.63], [4.42, 6.56, 4.99], [6.61, 6.5, 3.14], [6.47, 9.54, 8.0], [2.7, 6.13, 3.28], [9.67, 0.2, 5.33], [3.73, 6.84, 0.84], [2.82, 0.1, 5.58], [4.77, 3.17, 1.94], [4.95, 6.83, 9.04], [2.09, 2.34, 5.25], [9.46, 9.09, 5.59], [7.31, 6.65, 1.83], [4.47, 1.85, 6.12]], "Si": [[1.58, 3.0, 0.75], [0.5, 8.19, 4.6], [1.05, 3.48, 4.14], [8.64, 4.16, 3.13], [1.83, 9.49, 1.88], [4.29, 9.6, 7.87], [0.13, 3.71, 6.62], [2.18, 4.41, 2.47], [1.61, 0.21, 8.51], [1.65, 6.21, 4.85], [2.45, 7.19, 8.45], [2.4, 8.58, 5.95], [6.32, 8.99, 9.79], [0.04, 1.46, 1.64], [2.19, 7.2, 1.85], [3.0, 0.4, 0.17], [8.92, 7.06, 0.95], [9.58, 6.2, 8.0]]}}, "density": {"method": "It's an input.", "g_per_cm3": 2.3}, "pressure": {"method": "The static pressure at that density, in r²SCAN+rVV10 by our DFT code.", "known_error": "It was within 1.5 GPa of VASP's in 19 films. It depends on the quench, and isn't a prediction of a deposited film's stress.", "gpa": 0.2}, "thermal_conductivity": {"method": "Calculated by the harmonic theory of Allen and Feldman, in r²SCAN+rVV10 without spin, by our plane-wave PAW DFT code. That relaxed the cell's atoms again at its volume, to 0.003 eV/Å, and found its force constants by perturbation theory, at 500 eV and the k-point (¼, ¼, ¼). They were interpolated to 4×4×4 wavevectors. The long-ranged forces of the Born charges are left out in this cell, where the filled and empty levels at that k-point, which may be a defect's, lie within 0.5 eV, and the levels there are smeared by 0.05 eV. A mode's diffusivity sums its couplings to the others by the heat flux, and we gave that sum's delta function a Gaussian's standard deviation of 2.2 meV, which is four spacings of the lower half of the modes. The modes have Bose–Einstein statistics, and the structure is frozen at every temperature. Anharmonicity, the long free paths of sound waves, any electrons' heat and a film's interfaces are left out.", "known_error": "It failed its check, and can read far too low. For 17 films of silicon nitride, silicon and carbon at room temperature, it gave a median 0.7 of the measured value, and 0.4 to 1.0 for eight in ten. It told them apart no better than one constant does. Hydrogenated silicon came out at a third of the measured value, and a bulk diamond-like carbon at under a tenth. Three carbon films read 0.8 to 1.5 at room temperature, and 0.4 to 0.9 at 100 K.", "cautions": ["Some of these results are doubtful; see the notes after them."], "at_300_k_w_per_m_k": 1.22, "along_x_y_and_z_at_300_k_w_per_m_k": [1.32, 0.771, 1.58], "by_temperature_w_per_m_k": {"100 K": 0.41, "150 K": 0.68, "200 K": 0.905, "250 K": 1.08, "300 K": 1.22, "400 K": 1.41, "500 K": 1.53, "600 K": 1.61}, "notes_on_the_results": {"cautions": ["In this cell, halving or doubling the Gaussian changes the value at 100 K by 16%."]}}, "notes_on_the_results": {"remarks": ["1 of the 6 melts ended with crystallites or stacked layers, and is left out."]}, "run_times": ["r²SCAN+rVV10 relaxation, perturbation theory and Allen–Feldman sums in our DFT code (100 atoms): 475 s on 16 vCPUs (AMD EPYC)."]}